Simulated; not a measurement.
{"material": "amorphous SiO₂/largely crystalline HfO₂ with an oxide layer of 75% Zr and 25% Al", "family": "dipole layers between amorphous silica and largely crystalline hafnia", "design": {"dopant": "Zr", "codopant": "Al", "share": 25}, "added_cations_1e14_per_cm2": {"Al": 1.81, "Zr": 5.44}, "method": "Learned potentials made this structure. NEP89 quenched the two films, and PET-MAD relaxed them, and then, with every mass set to 25 u, melted the middle of the stack at 5000 K, held it at 3200 K for 4.5 ps, cooled it to 1400 K in 9 ps and then to 100 K, and relaxed it. r²SCAN at 500 eV (PAW, Γ point, dipole correction) then relaxed it for up to 12 steps, towards 0.12 eV/Å. Atoms tagged 0 stayed where the potentials put them, and those tagged 2 moved as one body. The undoped stacks' and crystalline oxides' values were calculated beforehand in the DFT code, with the same PAW files. A threshold shift is the vacuum step of a blank, which is the same stack with a layer of HfO₂, less this stack's.", "check_against_measurements": "This method missed its check: for six elements, differences between mean shifts were 0.32 V off, where 0.25 was allowed and predicting no change gives 0.44. That supports a large change's direction, and not its size. The other quantities are unchecked. Measured with Al alone, in other stacks: +40 mV for each 10¹⁴/cm² (Suarez-Segovia et al., IEEE Electron Device Letters), and +0.12 V for 0.56 nm of its oxide (Zheng et al., IEEE Transactions on Electron Devices, 2022). No measured shift was compared for Zr.", "limits": "There is no silicon channel, gate metal or fixed charge, and the layer was put at the interface by hand. The potentials have no explicit long-range electrostatics. PET-MAD's energies favour large dipoles more than r²SCAN's do, so it probably exaggerates differences between layers. The slab's free faces can set its gap. The melt's height is fixed by an assumed volume for each oxide, which the added thickness mostly repeats.", "note": "This is one small glass. Its step scatters from glass to glass by 0.6 to 1.2 V, depending on the layer, so only the mean of many is a prediction. A state's shares are as the DFT code divides it among the atoms, and another division would give other shares.", "zero_of_the_shifts": "The blank only adds HfO₂ to HfO₂, which should shift nothing, yet its vacuum step lies 0.26 ± 0.05 V from that of the stack with no layer, for an unknown cause. So the zero of these shifts is unsure by about that much, and those from the blank were mostly more negative than the measured ones. This layer's mean shift is negative from the blank and positive from the stack with no layer, so the calculation doesn't show which way it moves a threshold.", "threshold_shift_of_all_cells_V": {"mean": -0.049, "standard_error": 0.066, "cells": 128, "mean_from_the_stack_with_no_layer": 0.216}, "r2SCAN": {"vacuum_step_hafnia_less_silica_eV": -1.762, "slab_gap_eV": 3.97, "highest_filled_state_shares": {"O": 0.96, "Si": 0.01, "Hf": 0.02, "Zr": 0.0, "Al": 0.01}, "lowest_empty_state_shares": {"O": 0.38, "Si": 0.0, "Hf": 0.54, "Zr": 0.07, "Al": 0.0}, "threshold_shift_V": 0.755, "largest_force_left_eV_per_angstrom": 0.363, "dopants": {"Al": {"effective_coordination_number": 4.46, "oxygen_bond_angstrom": 1.81, "share_of_its_oxygens_on_Si": 0.11, "share_of_its_oxygens_on_Hf": 0.89}, "Zr": {"effective_coordination_number": 4.88, "oxygen_bond_angstrom": 2.048, "share_of_its_oxygens_on_Si": 0.41, "share_of_its_oxygens_on_Hf": 0.63}}, "Si_O_Si_bridges": 40, "oxygens_on_one_Si": 17, "O_O_bonds": 0}, "structure_from_the_learned_potentials": {"cell_angstrom": [10.5, 10.5, 29.0], "elements": "O Si O Si O O O O O O Si O Si O O O O Si O Si O O O Si O O Si O O O O Si Si Si O O Si O Si O O O O O O O Si Si Si O Si O Si Si O Si O O O O Si O Si Si O O O O O O Si O O Hf O O Hf Hf Hf Hf O Hf O O Hf O Hf Hf Hf Hf O Hf O O O Hf O O Hf Hf O O O O O O O O O O O Hf Hf O O O O O Hf O Hf Hf O Hf Hf O O O Hf O O O O O O O Hf O O O O O O O O Zr O Zr Zr O Al O O Al O O Zr Zr O O O Zr O O O O O", "tags": "01110011101001001010010001100110000011100011000111010000011110111111101121121222211212222111122112211222212212121121222121121112222112111112121111111111111111111111111", "positions_angstrom": [[3.092, 1.121, 7.642], [2.258, 9.732, 11.023], [5.334, 5.504, 9.935], [7.134, 9.542, 11.023], [2.183, 6.984, 5.851], [3.866, 6.94, 7.891], [1.754, 2.085, 9.845], [10.366, 6.909, 10.651], [5.426, 1.37, 13.156], [9.058, 6.115, 8.56], [6.488, 1.78, 12.021], [5.565, 9.463, 7.484], [1.804, 0.98, 8.607], [3.224, 8.456, 11.17], [3.583, 2.873, 5.828], [0.832, 9.074, 6.489], [9.182, 2.4, 10.365], [8.568, 6.41, 7.05], [1.996, 10.089, 9.469], [7.041, 9.083, 8.045], [3.903, 4.361, 8.125], [1.892, 7.246, 15.211], [1.005, 6.893, 8.162], [4.42, 4.039, 6.611], [9.868, 6.897, 6.16], [4.262, 6.477, 12.528], [9.384, 2.469, 11.962], [9.535, 0.22, 5.481], [8.294, 2.97, 8.11], [1.655, 1.077, 17.328], [6.531, 0.551, 10.948], [8.001, 0.454, 6.014], [0.483, 0.132, 6.216], [3.167, 1.306, 6.037], [6.786, 10.088, 5.276], [8.024, 4.979, 6.427], [3.017, 6.885, 11.606], [6.815, 5.574, 12.332], [2.446, 3.392, 13.944], [7.524, 7.674, 7.291], [7.779, 2.079, 5.835], [0.487, 0.898, 7.663], [6.855, 8.828, 9.597], [10.465, 4.45, 9.413], [7.997, 10.326, 7.543], [5.934, 3.531, 6.817], [3.774, 6.914, 6.247], [8.966, 3.695, 9.43], [1.793, 1.973, 11.48], [2.775, 0.636, 11.799], [7.532, 3.424, 6.759], [7.811, 4.61, 10.119], [3.947, 5.738, 8.998], [5.308, 9.598, 5.887], [4.627, 8.132, 5.535], [0.841, 7.464, 6.638], [4.285, 0.281, 5.469], [8.737, 9.483, 11.155], [6.478, 8.642, 12.194], [0.94, 9.434, 11.871], [1.102, 1.186, 18.893], [4.343, 5.45, 5.783], [10.498, 6.118, 9.263], [6.421, 4.753, 10.922], [8.021, 1.868, 12.637], [1.559, 4.689, 14.344], [2.485, 3.2, 12.303], [2.862, 6.029, 10.207], [1.976, 1.92, 14.515], [1.712, 0.873, 5.404], [1.216, 6.261, 14.097], [9.503, 3.985, 12.509], [3.756, 3.069, 21.717], [5.636, 7.484, 13.518], [0.304, 5.988, 16.931], [8.957, 8.315, 23.672], [8.606, 8.291, 15.584], [10.254, 3.064, 23.3], [2.342, 8.317, 22.199], [5.006, 3.065, 23.302], [6.477, 10.065, 21.91], [0.786, 0.546, 15.671], [6.834, 2.121, 16.768], [9.006, 6.564, 21.714], [3.236, 9.756, 18.93], [8.956, 1.317, 23.672], [10.253, 6.564, 23.3], [10.255, 10.064, 23.301], [7.591, 1.314, 22.196], [6.684, 3.444, 18.771], [10.277, 7.84, 18.941], [9.471, 3.159, 19.688], [3.072, 3.712, 17.563], [9.006, 10.063, 21.715], [3.708, 8.317, 23.675], [1.306, 4.84, 18.176], [5.03, 2.224, 18.477], [3.707, 4.821, 23.676], [2.341, 4.818, 22.2], [8.756, 6.54, 19.33], [2.9, 8.842, 17.136], [0.898, 4.815, 23.722], [3.707, 1.318, 23.674], [8.957, 4.816, 23.673], [1.228, 6.566, 21.911], [7.27, 6.806, 14.741], [9.007, 3.065, 21.714], [6.15, 8.314, 23.72], [2.498, 4.815, 20.062], [6.479, 3.064, 21.911], [8.652, 3.511, 17.87], [5.005, 10.064, 23.301], [6.124, 6.528, 16.751], [5.347, 7.062, 18.45], [6.149, 1.314, 23.723], [2.495, 6.461, 18.173], [1.228, 3.065, 21.913], [1.228, 10.067, 21.912], [7.592, 4.814, 22.196], [8.046, 6.888, 17.419], [2.34, 1.316, 22.2], [1.074, 7.791, 17.326], [5.062, 4.538, 19.674], [7.591, 8.315, 22.197], [9.471, 9.67, 19.597], [10.283, 5.09, 19.526], [10.174, 1.18, 19.785], [3.756, 10.066, 21.716], [5.004, 6.564, 23.3], [6.477, 6.564, 21.909], [3.757, 6.568, 21.716], [7.764, 4.784, 20.007], [5.124, 10.016, 18.609], [0.899, 8.315, 23.724], [5.898, 4.561, 16.994], [9.638, 1.594, 15.785], [3.925, 6.389, 19.606], [2.97, 8.209, 20.066], [8.007, 8.254, 20.116], [0.899, 1.314, 23.724], [8.265, 10.28, 18.224], [6.149, 4.814, 23.722], [2.256, 9.886, 14.813], [0.905, 2.895, 18.83], [1.718, 6.746, 12.607], [4.651, 2.976, 16.415], [7.61, 2.04, 19.861], [3.595, 3.128, 19.534], [6.506, 0.154, 17.379], [2.548, 1.213, 19.851], [8.441, 2.758, 16.253], [3.917, 3.519, 14.623], [10.078, 6.484, 13.964], [3.295, 8.418, 15.358], [10.384, 9.14, 16.303], [4.578, 0.985, 15.932], [3.864, 0.572, 14.107], [9.938, 8.289, 12.106], [6.942, 9.222, 16.041], [9.074, 8.919, 13.847], [4.447, 9.113, 14.051], [8.425, 5.186, 13.651], [4.69, 7.154, 15.481], [8.142, 4.009, 15.084], [0.327, 1.718, 12.16], [6.018, 3.212, 11.359], [1.032, 9.942, 18.95]]}, "structure_after_r2SCAN": {"cell_angstrom": [10.5, 10.5, 29.0], "elements": "O Si O Si O O O O O O Si O Si O O O O Si O Si O O O Si O O Si O O O O Si Si Si O O Si O Si O O O O O O O Si Si Si O Si O Si Si O Si O O O O Si O Si Si O O O O O O Si O O Hf O O Hf Hf Hf Hf O Hf O O Hf O Hf Hf Hf Hf O Hf O O O Hf O O Hf Hf O O O O O O O O O O O Hf Hf O O O O O Hf O Hf Hf O Hf Hf O O O Hf O O O O O O O Hf O O O O O O O O Zr O Zr Zr O Al O O Al O O Zr Zr O O O Zr O O O O O", "tags": "01110011101001001010010001100110000011100011000111010000011110111111101121121222211212222111122112211222212212121121222121121112222112111112121111111111111111111111111", "positions_angstrom": [[3.092, 1.121, 7.642], [2.294, 9.664, 10.922], [5.383, 5.518, 9.845], [7.326, 9.635, 10.956], [2.183, 6.984, 5.851], [3.866, 6.94, 7.891], [1.729, 2.079, 9.803], [10.342, 6.927, 10.668], [5.427, 1.374, 13.045], [9.058, 6.115, 8.56], [6.5, 1.808, 11.935], [5.565, 9.463, 7.484], [1.804, 0.98, 8.607], [3.284, 8.415, 11.047], [3.583, 2.873, 5.828], [0.832, 9.074, 6.489], [9.254, 2.348, 10.3], [8.568, 6.41, 7.05], [1.979, 10.05, 9.399], [7.041, 9.083, 8.045], [3.903, 4.361, 8.125], [1.996, 7.048, 15.122], [1.005, 6.893, 8.162], [4.42, 4.039, 6.611], [9.868, 6.897, 6.16], [4.473, 6.487, 12.29], [9.439, 2.386, 11.898], [9.535, 0.22, 5.481], [8.294, 2.97, 8.11], [1.426, 0.741, 16.666], [6.599, 0.578, 10.864], [8.001, 0.454, 6.014], [0.483, 0.132, 6.216], [3.167, 1.306, 6.037], [6.786, 10.088, 5.276], [8.024, 4.979, 6.427], [3.135, 6.849, 11.526], [6.885, 5.612, 12.197], [2.478, 3.287, 13.773], [7.524, 7.674, 7.291], [7.779, 2.079, 5.835], [0.487, 0.898, 7.663], [6.958, 8.833, 9.606], [10.492, 4.461, 9.4], [7.997, 10.326, 7.543], [5.934, 3.531, 6.817], [3.774, 6.914, 6.247], [9.018, 3.67, 9.406], [1.787, 1.913, 11.416], [2.808, 0.579, 11.674], [7.532, 3.424, 6.759], [7.867, 4.573, 10.104], [3.947, 5.738, 8.998], [5.308, 9.598, 5.887], [4.627, 8.132, 5.535], [0.841, 7.464, 6.638], [4.285, 0.281, 5.469], [8.935, 9.689, 11.057], [6.899, 8.7, 12.206], [1.027, 9.321, 11.825], [1.261, 0.792, 18.263], [4.343, 5.45, 5.783], [10.496, 6.131, 9.27], [6.446, 4.756, 10.832], [8.028, 1.895, 12.562], [1.528, 4.534, 14.292], [2.424, 3.211, 12.131], [2.861, 5.978, 10.172], [2.131, 1.753, 14.229], [1.712, 0.873, 5.404], [1.296, 6.136, 13.976], [9.667, 3.903, 12.398], [3.91, 2.685, 21.135], [5.846, 7.455, 13.322], [0.218, 5.929, 16.985], [9.11, 7.931, 23.09], [8.638, 8.38, 15.645], [10.407, 2.68, 22.718], [2.496, 7.932, 21.617], [5.159, 2.68, 22.719], [6.631, 9.68, 21.328], [0.576, 0.079, 15.015], [6.977, 1.976, 16.27], [9.159, 6.18, 21.132], [3.558, 9.463, 18.703], [9.11, 0.933, 23.09], [10.407, 6.18, 22.718], [10.408, 9.679, 22.719], [7.744, 0.93, 21.614], [6.868, 3.164, 18.282], [10.608, 7.56, 18.904], [9.687, 2.755, 19.136], [3.246, 3.386, 17.058], [9.159, 9.679, 21.132], [3.861, 7.933, 23.093], [1.466, 4.528, 17.708], [5.239, 1.908, 17.994], [3.861, 4.437, 23.094], [2.495, 4.434, 21.618], [9.163, 6.151, 18.773], [3.234, 8.657, 16.85], [1.051, 4.431, 23.14], [3.861, 0.934, 23.092], [9.11, 4.432, 23.09], [1.382, 6.182, 21.329], [7.496, 6.84, 14.493], [9.161, 2.681, 21.131], [6.304, 7.93, 23.138], [2.662, 4.463, 19.507], [6.632, 2.68, 21.329], [8.87, 3.266, 17.372], [5.158, 9.68, 22.719], [6.308, 6.323, 16.361], [5.551, 6.874, 18.05], [6.303, 0.93, 23.14], [2.758, 6.05, 17.582], [1.381, 2.681, 21.33], [1.382, 9.682, 21.33], [7.745, 4.43, 21.614], [8.22, 6.815, 17.007], [2.494, 0.932, 21.618], [1.38, 7.677, 17.244], [5.224, 4.198, 19.182], [7.744, 7.931, 21.615], [9.588, 9.306, 19.025], [10.547, 4.631, 19.204], [10.323, 0.772, 19.139], [3.91, 9.682, 21.134], [5.158, 6.18, 22.718], [6.631, 6.18, 21.327], [3.91, 6.183, 21.134], [7.964, 4.465, 19.464], [5.429, 9.787, 18.372], [1.052, 7.931, 23.142], [6.05, 4.375, 16.625], [9.667, 1.47, 15.125], [4.136, 6.013, 19.061], [3.028, 7.767, 19.512], [8.19, 7.882, 19.54], [1.052, 0.93, 23.142], [8.418, 9.759, 17.43], [6.303, 4.429, 23.14], [2.319, 9.626, 14.486], [1.138, 2.533, 18.334], [1.912, 6.591, 12.548], [4.847, 2.81, 15.916], [7.784, 1.621, 19.242], [3.738, 2.768, 18.975], [6.495, 0.034, 16.942], [2.726, 0.878, 19.277], [8.562, 2.615, 15.733], [3.987, 3.551, 14.298], [10.198, 6.471, 13.755], [3.424, 8.215, 15.081], [10.556, 8.87, 16.267], [4.676, 0.776, 15.662], [3.854, 0.391, 13.853], [9.931, 8.364, 12.104], [6.794, 9.124, 15.569], [9.598, 9.182, 13.979], [4.527, 8.974, 13.761], [8.555, 5.198, 13.396], [4.845, 6.958, 15.152], [8.18, 4.049, 14.819], [0.342, 1.555, 12.109], [6.02, 3.232, 11.283], [1.341, 9.572, 18.473]]}, "run_times": ["melt and quench of 2 cells with the learned potential PET-MAD, 64 runs (167 atoms): 2,811 to 7,148 s each on 4 vCPUs (AMD EPYC, Intel Xeon).", "r²SCAN relaxation, 128 runs (167 atoms): 130 to 963 s each on 16 vCPUs (AMD EPYC, Intel Xeon).", "HSE06 single point, 4 runs (167 atoms): 444 to 1,041 s each on 16 vCPUs (AMD EPYC, Intel Xeon)."]}